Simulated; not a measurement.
{"formula": "Ca2SnRuO6", "space_group": "P2_1/c", "property": "band gap", "method": {"name": "HSE06, without phonons or spin–orbit coupling", "program": "dft", "known_error": "In our one test on a magnet of a 4d or 5d metal HSE06's gap was about 2 eV wider than the measured one, and in 44 magnetic insulators of 3d metals it missed by 0.7 eV on average."}, "notes": ["HSE06's band edges were sought on its k-mesh, at points where the ground state's bands lie at or near their edges, and where its own levels pointed to a narrower gap. So a place that symmetry doesn't fix is usually taken from those bands, and is only rough.", "Spin–orbit coupling, which is left out, may change this gap.", "Coordinates of k are in the reciprocal axes of the conventional cell.", "The remaining notes are on the crystal's structure and ground state.", "The magnetic orders were compared without spin–orbit coupling, which is strong on Ru, and can change which is lowest.", "r²SCAN can choose the wrong magnetic order, or give one to a crystal that really has none."], "caution": "Some of these results are doubtful; see the notes after them.", "values": {"band_gap_eV": 1.95, "gap_type": "indirect", "valence_top_at": "near k = (0.25, 0.17, −0.58)", "conduction_bottom_at": "zone-boundary point k = (0.5, 0.5, −0.5)", "least_direct_gap_eV": 2.04, "least_direct_gap_at": "zone-boundary point k = (0.5, 0.5, −0.5)", "band_gap_with_spin_orbit_eV": null}, "structure": {"cell": {"a": 5.424, "b": 5.639, "c": 9.441, "beta": 124.23}, "sites": [["Ca", "4e", 0.2655, 0.0562, 0.7504], ["Sn", "2a", 0, 0, 0], ["Ru", "2d", 0.5, 0, 0.5], ["O", "4e", 0.1494, 0.0385, 0.2521], ["O", "4e", 0.2583, 0.6965, 0.0499], ["O", "4e", 0.3586, 0.2035, 0.0559]], "relaxed_in": "r²SCAN", "starting_structure": "a calculated one from the Alexandria database"}, "ground_state": {"method": "r²SCAN", "program": "dft", "energy_above_hull_meV_per_atom": 39, "band_gap_eV": 0.51, "band_gap_with_spin_orbit_eV": 0.48, "magnetic_order": "antiferromagnetic"}, "notes_on_the_results": {"notes": ["HSE06 can hold up moments and open a false gap in a compound of a 4d or 5d metal that is really a metal, as many ruthenates and molybdates are.", "HSE06 with spin–orbit coupling isn't set up here for magnets. The change that the coupling makes in r²SCAN would leave a gap of 1.91 eV, but what it does to this partly filled shell there needn't hold in HSE06."]}, "run_times": {"this_property": ["HSE06 single point with band energies (20 atoms, 36 k-points, bands at 8 k-points, spin-polarised): 72 s on 16 vCPUs (AMD EPYC)."]}}